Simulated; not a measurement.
{"material": "amorphous SiO₂/largely crystalline HfO₂ with an oxide layer of 50% Dy and 50% Gd", "family": "dipole layers between amorphous silica and largely crystalline hafnia", "design": {"dopant": "Dy", "codopant": "Gd", "share": 50}, "added_cations_1e14_per_cm2": {"Dy": 3.63, "Gd": 3.63}, "method": "Learned potentials made this structure. NEP89 quenched the two films, and PET-MAD relaxed them, and then, with every mass set to 25 u, melted the middle of the stack at 5000 K, held it at 3200 K for 4.5 ps, cooled it to 1400 K in 9 ps and then to 100 K, and relaxed it. r²SCAN in VASP at 420 eV (PAW, Γ point, dipole correction) then relaxed it for up to 12 steps, towards 0.12 eV/Å. Atoms tagged 0 stayed where the potentials put them, and those tagged 2 moved as one body. A threshold shift is the vacuum step of a blank, which is the same stack with a layer of HfO₂, less this stack's. The learned potential is poor for open 4f shells, so it melted Y in place of Dy, and only the DFT relaxation tells the two apart. There Dy is trivalent, with its 4f electrons held in the core, so their levels are left out of the gap. The learned potential is poor for open 4f shells, so it melted Y in place of Gd, and only the DFT relaxation tells the two apart. There Gd is trivalent, with its 4f electrons held in the core, so their levels are left out of the gap. Our DFT code has no PAW file of Eu, Gd or Yb with 4f in the core, so VASP calculated these cells. The undoped ones are our DFT code's.", "check_against_measurements": "This method missed its check: for six elements, differences between mean shifts were 0.32 V off, where 0.25 was allowed and predicting no change gives 0.44. That supports a large change's direction, and not its size. The other quantities are unchecked. Measured with Dy alone, in other stacks: about −0.25 V from a 1 nm cap, of which an unknown share reached the interface (Van Elshocht et al., Journal of Vacuum Science and Technology B 27, 209, 2009). Measured with Gd alone, in other stacks: about −0.35 V from a cap of unknown dose, though +0.11 V without the gate's silicon overlayer (Caraveo-Frescas et al., Applied Physics Letters, 2012).", "limits": "There is no silicon channel, gate metal or fixed charge, and the layer was put at the interface by hand. The potentials have no explicit long-range electrostatics. PET-MAD's energies favour large dipoles more than r²SCAN's do, so it probably exaggerates differences between layers. The slab's free faces can set its gap. The melt's height is fixed by an assumed volume for each oxide, which the added thickness mostly repeats.", "note": "This is one small glass. Its step scatters from glass to glass by 0.6 to 1.2 V, depending on the layer, so only the mean of many is a prediction. A state's shares are of its weight inside VASP's PAW spheres, and another division would give other shares.", "caution": "Some of these results are doubtful; see the notes after them.", "zero_of_the_shifts": "The blank only adds HfO₂ to HfO₂, which should shift nothing, yet its vacuum step lies 0.26 ± 0.05 V from that of the stack with no layer, for an unknown cause. So the zero of these shifts is unsure by about that much, and those from the blank were mostly more negative than the measured ones.", "threshold_shift_of_all_cells_V": {"mean": -0.397, "standard_error": 0.07, "cells": 128, "mean_from_the_stack_with_no_layer": -0.133}, "r2SCAN": {"vacuum_step_hafnia_less_silica_eV": -1.645, "slab_gap_eV": 4.26, "highest_filled_state_shares": {"O": 0.84, "Si": 0.0, "Hf": 0.06, "Gd": 0.06, "Dy": 0.04}, "lowest_empty_state_shares": {"O": 0.13, "Si": 0.0, "Hf": 0.87, "Gd": 0.0, "Dy": 0.0}, "threshold_shift_V": 0.306, "largest_force_left_eV_per_angstrom": 0.073, "dopants": {"Dy": {"effective_coordination_number": 4.48, "oxygen_bond_angstrom": 2.214, "share_of_its_oxygens_on_Si": 0.29, "share_of_its_oxygens_on_Hf": 0.59}, "Gd": {"effective_coordination_number": 5.73, "oxygen_bond_angstrom": 2.271, "share_of_its_oxygens_on_Si": 0.45, "share_of_its_oxygens_on_Hf": 0.5}}, "Si_O_Si_bridges": 43, "oxygens_on_one_Si": 10, "O_O_bonds": 0}, "structure_from_the_learned_potentials": {"cell_angstrom": [10.5, 10.5, 29.0], "elements": "O Si O O O O Si O O O Si O O O Si O O Si O Si O Si O O O Si O Si Si O Si Si O O O O Si O O O O O Si O O O O O Si Si Si Si O O O O O O O O Si O O Si Si Si O O Si O Si O Hf O O O Hf Hf Hf O O O Hf Hf O O O Hf Hf O O Hf O O O O Hf O O Hf Hf Hf O O O O O O Hf O Hf O O O O O Hf O Hf Hf O Hf O Hf O O O O O O Hf O Hf O O O O O Hf Hf O O O O Gd O Dy Dy Gd O O O O O Gd Dy O O O O O O Gd Dy", "tags": "10101111011001011011101010001011110111000010000100101010010000010110110022222221112212211212111112211222112221112121212121212121221122121211121111111111111111111111", "positions_angstrom": [[8.968, 2.715, 13.358], [9.276, 6.598, 8.845], [1.839, 10.499, 10.854], [2.996, 5.014, 5.128], [7.334, 2.001, 11.261], [10.067, 8.538, 11.946], [2.188, 5.957, 11.52], [0.161, 0.504, 12.793], [1.563, 6.036, 6.859], [8.652, 6.174, 10.23], [1.465, 1.068, 12.025], [9.256, 2.443, 7.412], [2.486, 1.594, 8.852], [8.305, 10.142, 13.178], [8.118, 1.306, 7.301], [9.096, 0.194, 10.642], [5.169, 7.143, 12.135], [5.619, 5.34, 8.399], [4.186, 0.971, 11.051], [3.087, 0.468, 9.915], [9.838, 5.835, 12.546], [3.418, 9.474, 7.382], [3.552, 5.15, 12.062], [8.483, 7.932, 8.326], [4.75, 10.02, 13.372], [4.455, 5.193, 5.831], [5.246, 6.572, 5.468], [1.819, 4.564, 6.195], [5.578, 2.384, 14.925], [4.248, 5.209, 7.489], [4.215, 0.923, 12.712], [0.526, 3.577, 10.339], [3.08, 6.816, 10.42], [9.467, 3.449, 10.774], [0.328, 7.123, 8.791], [7.614, 7.081, 12.438], [9.507, 10.066, 12.095], [1.137, 4.997, 10.805], [0.644, 3.569, 8.7], [4.739, 2.2, 7.545], [10.146, 8.079, 6.417], [4.772, 8.794, 6.806], [0.007, 7.328, 12.947], [6.522, 4.073, 7.88], [7.016, 1.912, 6.267], [3.622, 9.763, 8.985], [6.17, 6.789, 7.927], [6.597, 10.006, 10.595], [5.922, 2.996, 6.789], [5.887, 7.631, 6.553], [7.55, 0.721, 10.245], [8.675, 8.676, 6.901], [2.646, 1.16, 13.127], [8.685, 10.321, 6.95], [1.277, 2.477, 11.257], [0.257, 4.085, 6.092], [2.465, 3.141, 6.717], [1.566, 6.955, 12.639], [2.119, 8.528, 7.235], [7.323, 1.287, 8.716], [10.026, 3.853, 7.546], [3.101, 0.407, 6.649], [5.366, 3.873, 5.529], [8.397, 5.906, 11.767], [0.922, 7.451, 7.298], [8.345, 3.067, 11.912], [7.548, 4.532, 12.071], [9.201, 5.213, 7.946], [4.448, 6.19, 11.082], [5.376, 5.412, 9.996], [3.167, 1.871, 7.397], [7.318, 8.254, 6.063], [9.347, 2.484, 22.342], [7.992, 9.488, 23.803], [2.742, 5.984, 23.813], [7.992, 5.983, 23.804], [9.36, 5.983, 22.336], [6.691, 4.231, 23.442], [9.36, 9.485, 22.334], [6.768, 7.985, 14.708], [8.896, 0.782, 18.149], [5.702, 9.453, 16.857], [1.445, 7.733, 23.443], [6.697, 7.734, 23.434], [1.114, 2.519, 19.908], [7.934, 0.748, 21.853], [5.542, 2.486, 23.871], [10.216, 2.515, 18.355], [8.565, 7.526, 15.853], [2.684, 4.226, 21.862], [3.604, 4.427, 17.922], [1.438, 0.736, 23.45], [1.264, 9.519, 19.79], [3.752, 9.511, 20.296], [9.143, 5.972, 20.181], [6.074, 1.072, 19.006], [7.791, 0.582, 19.755], [0.29, 2.484, 23.872], [5.213, 4.231, 22.058], [7.782, 4.531, 16.556], [2.419, 4.284, 19.683], [4.108, 5.984, 22.34], [10.464, 4.231, 22.06], [5.552, 5.989, 23.862], [7.032, 6.328, 17.022], [6.592, 6.128, 19.85], [2.696, 7.736, 21.858], [5.212, 0.738, 22.058], [4.096, 2.485, 22.349], [1.005, 7.761, 18.047], [2.253, 0.783, 19.716], [3.823, 5.933, 20.169], [5.553, 9.482, 23.864], [0.861, 0.828, 17.997], [5.223, 7.736, 22.046], [8.774, 2.49, 20.111], [6.691, 0.737, 23.441], [6.438, 3.943, 18.224], [4.107, 9.486, 22.342], [7.862, 7.693, 19.784], [2.734, 2.487, 23.831], [10.284, 9.527, 18.183], [7.935, 4.225, 21.854], [2.445, 7.794, 19.679], [0.301, 5.987, 23.867], [8.954, 7.736, 18.102], [2.741, 9.487, 23.814], [3.722, 2.586, 20.11], [10.464, 0.738, 22.059], [2.683, 0.748, 21.863], [4.971, 9.746, 18.616], [3.536, 0.614, 18.189], [1.439, 4.231, 23.449], [7.984, 2.486, 23.822], [9.718, 5.815, 16.459], [10.474, 7.735, 22.049], [3.913, 7.923, 18.244], [7.947, 7.736, 21.849], [7.68, 4.405, 19.808], [10.423, 6.014, 18.382], [9.149, 9.458, 20.113], [0.3, 9.481, 23.865], [9.307, 2.906, 16.185], [0.967, 4.227, 18.076], [6.172, 5.894, 13.897], [8.951, 4.327, 18.319], [3.318, 4.491, 15.65], [5.089, 6.061, 18.231], [10.087, 4.409, 14.531], [5.092, 2.142, 13.371], [10.071, 7.577, 14.445], [4.254, 2.427, 15.879], [4.441, 6.384, 15.381], [6.118, 3.938, 15.151], [4.738, 2.466, 18.08], [8.732, 0.894, 15.116], [6.616, 9.22, 19.717], [6.714, 1.37, 15.398], [1.333, 6.029, 19.904], [1.612, 4.365, 14.607], [9.363, 9.46, 16.245], [8.089, 5.523, 14.774], [6.516, 8.957, 12.408], [4.779, 8.586, 15.285]]}, "structure_after_r2SCAN": {"cell_angstrom": [10.5, 10.5, 29.0], "elements": "O Si O O O O Si O O O Si O O O Si O O Si O Si O Si O O O Si O Si Si O Si Si O O O O Si O O O O O Si O O O O O Si Si Si Si O O O O O O O O Si O O Si Si Si O O Si O Si O Hf O O O Hf Hf Hf O O O Hf Hf O O O Hf Hf O O Hf O O O O Hf O O Hf Hf Hf O O O O O O Hf O Hf O O O O O Hf O Hf Hf O Hf O Hf O O O O O O Hf O Hf O O O O O Hf Hf O O O O Gd O Dy Dy Gd O O O O O Gd Dy O O O O O O Gd Dy", "tags": "10101111011001011011101010001011110111000010000100101010010000010110110022222221112212211212111112211222112221112121212121212121221122121211121111111111111111111111", "positions_angstrom": [[8.724, 2.718, 13.323], [9.276, 6.598, 8.845], [1.77, 10.447, 10.815], [2.996, 5.014, 5.128], [7.156, 1.969, 11.229], [9.833, 8.537, 11.941], [1.988, 5.947, 11.552], [0.044, 0.466, 12.76], [1.563, 6.036, 6.859], [8.583, 6.167, 10.192], [1.324, 1.018, 11.964], [9.256, 2.443, 7.412], [2.486, 1.594, 8.852], [8.116, 10.203, 13.17], [8.118, 1.306, 7.301], [8.971, 0.199, 10.651], [4.858, 7.333, 11.956], [5.619, 5.34, 8.399], [4.09, 1.008, 11.003], [3.022, 0.448, 9.893], [9.581, 5.872, 12.539], [3.418, 9.474, 7.382], [3.428, 5.247, 12.097], [8.483, 7.932, 8.326], [4.569, 10.112, 13.304], [4.455, 5.193, 5.831], [5.246, 6.572, 5.468], [1.819, 4.564, 6.195], [5.18, 2.507, 14.81], [4.248, 5.209, 7.489], [4.045, 1.0, 12.637], [0.398, 3.538, 10.329], [2.803, 6.735, 10.334], [9.33, 3.369, 10.717], [0.328, 7.123, 8.791], [7.304, 7.067, 12.294], [9.336, 10.082, 12.116], [0.947, 4.94, 10.904], [0.644, 3.569, 8.7], [4.739, 2.2, 7.545], [10.146, 8.079, 6.417], [4.772, 8.794, 6.806], [-0.222, 7.336, 12.946], [6.522, 4.073, 7.88], [7.016, 1.912, 6.267], [3.622, 9.763, 8.985], [6.17, 6.789, 7.927], [6.464, 9.994, 10.442], [5.922, 2.996, 6.789], [5.887, 7.631, 6.553], [7.444, 0.708, 10.217], [8.675, 8.676, 6.901], [2.486, 1.18, 13.074], [8.685, 10.321, 6.95], [1.152, 2.409, 11.182], [0.257, 4.085, 6.092], [2.465, 3.141, 6.717], [1.344, 6.991, 12.616], [2.119, 8.528, 7.235], [7.323, 1.287, 8.716], [10.026, 3.853, 7.546], [3.101, 0.407, 6.649], [5.366, 3.873, 5.529], [8.178, 5.914, 11.7], [0.922, 7.451, 7.298], [8.169, 3.054, 11.844], [7.374, 4.512, 11.941], [9.201, 5.213, 7.946], [4.226, 6.26, 10.968], [5.236, 5.46, 9.974], [3.167, 1.871, 7.397], [7.318, 8.254, 6.063], [8.599, 2.634, 22.115], [7.244, 9.637, 23.576], [1.993, 6.133, 23.586], [7.244, 6.133, 23.577], [8.612, 6.132, 22.109], [5.942, 4.381, 23.215], [8.612, 9.634, 22.107], [6.384, 8.067, 14.578], [8.216, 0.886, 17.922], [5.118, 9.594, 16.714], [0.697, 7.883, 23.216], [5.949, 7.884, 23.207], [0.446, 2.654, 19.73], [7.185, 0.897, 21.625], [4.794, 2.635, 23.644], [9.54, 2.654, 18.203], [8.129, 7.617, 15.696], [1.936, 4.376, 21.634], [2.934, 4.583, 17.643], [0.689, 0.885, 23.223], [0.584, 9.655, 19.61], [3.051, 9.655, 20.082], [8.418, 6.136, 20.004], [5.37, 1.2, 18.864], [7.105, 0.715, 19.53], [-0.458, 2.634, 23.645], [4.464, 4.381, 21.831], [7.227, 4.677, 16.406], [1.752, 4.435, 19.467], [3.36, 6.134, 22.113], [9.716, 4.381, 21.832], [4.804, 6.139, 23.635], [6.489, 6.437, 16.814], [5.899, 6.289, 19.568], [1.948, 7.886, 21.631], [4.463, 0.888, 21.831], [3.347, 2.635, 22.122], [0.354, 7.877, 17.91], [1.562, 0.928, 19.505], [3.127, 6.078, 19.926], [4.805, 9.632, 23.637], [0.175, 0.96, 17.848], [4.474, 7.885, 21.819], [8.069, 2.617, 19.9], [5.942, 0.886, 23.214], [5.802, 4.08, 18.007], [3.359, 9.635, 22.115], [7.156, 7.838, 19.567], [1.985, 2.636, 23.604], [9.64, 9.647, 18.062], [7.186, 4.374, 21.627], [1.78, 7.922, 19.474], [-0.448, 6.137, 23.64], [8.322, 7.87, 17.93], [1.993, 9.636, 23.587], [3.024, 2.744, 19.9], [9.716, 0.888, 21.832], [1.934, 0.897, 21.636], [4.278, 9.885, 18.423], [2.846, 0.742, 17.984], [0.691, 4.381, 23.222], [7.236, 2.635, 23.594], [9.16, 5.91, 16.367], [9.726, 7.884, 21.822], [3.252, 8.072, 18.052], [7.199, 7.886, 21.622], [6.97, 4.562, 19.599], [9.76, 6.15, 18.295], [8.445, 9.6, 19.919], [-0.448, 9.631, 23.638], [8.86, 3.008, 16.153], [0.293, 4.378, 17.964], [5.746, 5.991, 13.713], [8.305, 4.48, 18.188], [2.945, 4.601, 15.348], [4.423, 6.22, 17.923], [9.7, 4.479, 14.532], [4.887, 2.26, 13.223], [9.787, 7.588, 14.43], [3.765, 2.498, 15.619], [4.019, 6.516, 15.287], [5.604, 4.088, 15.036], [4.078, 2.598, 17.863], [8.326, 1.005, 15.121], [5.932, 9.36, 19.49], [6.323, 1.564, 15.382], [0.653, 6.167, 19.772], [1.246, 4.54, 14.308], [8.884, 9.532, 16.092], [7.655, 5.595, 14.613], [6.316, 9.028, 12.302], [4.366, 8.694, 15.084]]}, "notes_on_the_results": {"known_limit": "Where our DFT code holds a lanthanide's 4f shell in the core, it uses pslibrary's PAW files with an added f projector. That projector was set by agreement with VASP, so a repeat in VASP isn't wholly independent. "}, "run_times": ["melt and quench of 2 cells with the learned potential PET-MAD, 64 runs (164 atoms): 2,118 to 5,476 s each on 4 vCPUs (AMD EPYC, Intel Xeon).", "r²SCAN relaxation in VASP, 128 runs (164 atoms): 1,031 to 5,583 s each on 16 vCPUs (AMD EPYC, Intel Xeon).", "HSE06 single point in VASP, 4 runs (164 atoms): 1,487 to 2,239 s each on 16 vCPUs (AMD EPYC)."]}